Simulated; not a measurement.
{"formula": "Y2Ge2O7", "space_group": "Fd-3m", "property": "point defect", "of": {"defect": "interstitial Ge"}, "method": {"name": "r²SCAN supercell at one k-point, searched from several starting structures in PBEsol, relaxed in VASP, given its energies by single points in our DFT code, corrected for its size, and set against HSE06's band edges", "program": "VASP 6.6.1 for the supercells' structures, with our DFT code for their energies, our DFT code for the band edges and the permittivity, and pydefect 0.10.1 for the correction", "known_error": "This sort of defect wasn't checked systematically, but donors' levels deeper than 0.1 eV were 0.4 eV from measured ones on average, and anion vacancies' 0.6 eV; formation energies were 0.5 eV off for Schottky and Frenkel pairs, nearly all in halides, and a like calculation of neutral oxygen vacancies was 0.8 eV off. All those tests but the oxygen vacancies' had VASP's energies for the supercells, and not our DFT code's. The cells weren't relaxed again in our DFT code, which would usually change the energies only slightly."}, "notes": ["The remaining notes are on the crystal's structure and ground state.", "The gap in r²SCAN is typically 20 to 30% too narrow, by our tests."], "caution": "Some of these results are doubtful; see the notes after them.", "structure": {"origin_choice": 2, "cell": {"a": 9.915}, "sites": [["Y", "16c", 0, 0, 0], ["Ge", "16d", 0.5, 0.5, 0.5], ["O", "8a", 0.125, 0.125, 0.125], ["O", "48f", 0.4236, 0.125, 0.125]], "relaxed_in": "r²SCAN", "starting_structure": "a calculated one from the Materials Project"}, "values": {"host_band_gap_eV": 5.19, "stable_charges": [4, 2, 0], "further_charges_may_be_stable": true, "transition_levels": [{"charges": "+4/+2", "above_valence_band_eV": 2.95, "below_conduction_band_eV": 2.24}, {"charges": "+2/0", "above_valence_band_eV": 4.27, "below_conduction_band_eV": 0.92}], "formation_energy_with_fermi_level_at_valence_band_top_eV": {"+4": -6.79, "+3": -2.92, "+2": -0.9, "0": 7.64}, "formation_energy_with_fermi_level_in_mid_gap_eV": 3.59, "growth_for_these_energies": {"favours_the_defect": "most", "chemical_potentials_from_elements_at_0_K_eV": {"Ge": 0.0}, "in_equilibrium_with": ["elemental Ge"]}, "opposite_growth": {"chemical_potentials_from_elements_at_0_K_eV": {"Ge": -3.79}, "in_equilibrium_with": ["O₂ gas at 1000 K and 1 bar", "solid Y₂GeO₅ from the Materials Project"], "adds_to_formation_energy_eV": 3.79}}, "ground_state": {"method": "r²SCAN", "program": "our DFT code", "energy_above_hull_meV_per_atom": 0, "magnetic_order": "none"}, "notes_on_the_results": {"notes": ["Charges from +4 to 0 were calculated, in a supercell of 88 atoms whose images lie 9.9 Å apart. There, at one mean-value k-point, away from Γ, VASP relaxed 19 defect structures with PBEsol, and then, with r²SCAN, the best at each charge that the defect held. A relaxation stops, often at its first step in the second functional, once it is predicted to gain under 4 meV more in the first or 8 meV in the second, and that gain is counted. One that runs out of steps may have up to 50 meV left. The size correction (after Kumagai and Oba) uses a static permittivity of 16.7.", "Aligned by the mean electrostatic potential, HSE06's valence-band top lies 0.81 eV below r²SCAN's, and its conduction-band bottom 0.31 eV above r²SCAN's, whose gap is 4.07 eV with the supercell's settings. Unless it is said below, a deep level stays put while those edges move, so its depth changes by that edge's shift.", "The formation energies and levels are from single points in our DFT code with r²SCAN, at the same k-point, on the structures that VASP relaxed: the perfect cell's and the defect's at charges of +4, +3, +2, +1 and 0. The elements' energies are our DFT code's too, as the chemical potentials are. The structures, the spins and the orbitals that decide which states count are VASP's. So are r²SCAN's own gap and band edges above.", "The level (+4/+2) takes more than one electron at once (negative U), and there the charge +3 lies 0.93 eV higher. The level (+2/0) takes more than one electron at once (negative U), and there the charge +1 lies 0.85 eV higher by a hydrogen-like estimate.", "At a charge of +2, it has 3 O at 1.87 Å. At a charge of +4, it has 6 O at 1.89 Å. At a charge of 0, it has 3 O at 1.97 to 2.08 Å and 2 Ge at 2.17 to 2.33 Å, and one O atom has moved 0.7 Å away from it.", "No run was made at a negative charge, since the search stops where PBEsol shows no level of the defect's own for more electrons, so such a state isn't ruled out.", "O₂ is taken as no richer than at 1000 K and 1 bar, and all else is at 0 K. With the Fermi level less than 1.70 eV above the valence-band top its energy is below zero, so it would form until it had pushed the Fermi level back.", "The size correction reaches 2.3 eV, so the energy at a charge of +4 is less sure. Only its likeliest places were calculated, so a lower one may have been missed. Only the nearest neighbours are listed, so longer bonds may be left out. HSE06 often makes so wide a gap too narrow, by a few tenths of an eV or, in the widest, by over 2 eV, so levels may lie further from one edge or both than is given, and one just inside the true gap may be missed. The edges' error also passes into the formation energies of charged states, and of those with a shallow or localised carrier."]}, "run_times": {"this_property": ["Our DFT code, r²SCAN single point, 7 runs: from 6 s (22 atoms, 4×4×4 k-mesh) to 65 s (89 atoms, 1 k-point, spin-polarised, charged cell) on 4 vCPUs (Intel Xeon), summing to 4.7 min.", "Our DFT code, HSE06 single point with band energies, 2 runs (22 atoms, 3×3×3 k-mesh, bands at 1 k-point): 18 to 24 s each on 16 vCPUs (AMD EPYC).", "Our DFT code, r²SCAN single point with band energies (22 atoms, 4×4×4 k-mesh, bands at 4 k-points): 7 s on 4 vCPUs (Intel Xeon 6975P-C).", "Our DFT code, r²SCAN DFPT Γ-point phonons, permittivity and Born charges with their ground state (22 atoms, 4×4×4 k-mesh, further k-points of its own for the field's response): 7.3 min on 4 vCPUs (AMD EPYC 7R43).", "pydefect, finite-size charge corrections, 18 runs: 2 to 4 s each on 4 vCPUs, summing to 48 s.", "Its runs, timed or not, include those on the perfect crystal, and any on an element, but not those behind its hull of competing phases."]}}